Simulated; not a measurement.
{"formula": "Ta3Fe8Ga", "space_group": "P3m1", "property": "electric field gradients and quadrupole couplings", "method": {"name": "r²SCAN", "program": "dft", "known_error": "In our tests on 74 crystals, none a known magnet or with a U, 83 quadrupole couplings lay typically 10% from the measured ones, but small ones can be far off, and in four salts with nearly degenerate d orbitals Fe's Mössbauer splittings were mostly 1.6 to 3 times too large."}, "notes": ["The gradients are for atoms at rest. Vzz is the tensor's principal value of largest size. A coupling is the size of eQVzz/h, for the isotope's tabulated quadrupole moment Q (Stone, IAEA, INDC(NDS)-0833, 2021). A site's number counts its element's sites in the structure's order.", "Spin–orbit coupling is left out, which can move the gradients at and beside Ta. In our tests it moved some heavy elements' by next to nothing, and Bi's in Bi₂Se₃ by over half.", "The gradients are those of the magnetic state, whose order, uneven filling of the orbitals or slight distortion can give a site a gradient or an asymmetry that the structure's symmetry forbids. Where it makes a site's atoms differ, the largest is given. An NQR line leaves out the hyperfine field of that order, which would split it.", "The remaining notes are on the crystal's structure and ground state.", "r²SCAN puts the magnetic metals Cr, Fe and Co too low in energy beside many of their compounds, so one that has been made can seem unstable, most of all where that element is among its competing phases.", "r²SCAN can give a metal moments that are too large, or that the real one lacks, and can choose the wrong order."], "structure": {"cell": {"a": 4.83, "c": 7.838}, "sites": [["Ta", "1a", 0, 0, 0], ["Ta", "1a", 0, 0, 0.3819], ["Ta", "1b", "1/3", "2/3", 0.5105], ["Fe", "1c", "2/3", "1/3", 0.4414], ["Fe", "1c", "2/3", "1/3", 0.9422], ["Fe", "3d", 0.4967, 0.5033, 0.1929], ["Fe", "3d", 0.8351, 0.1649, 0.6922], ["Ga", "1b", "1/3", "2/3", 0.885]], "relaxed_in": "r²SCAN", "starting_structure": "a calculated one, made by putting other elements into a structure from the Materials Project or the Crystallography Open Database and relaxing it with the learned potential PET-OMat"}, "values": {"sites": {"Ta1": {"Vzz_1e21_V_per_m2": -9.96, "asymmetry": 0.0, "isotope": "181Ta", "quadrupole_coupling_size_MHz": 764, "highest_NQR_line_MHz": 164}, "Ta2": {"Vzz_1e21_V_per_m2": -2.29, "asymmetry": 0.0, "isotope": "181Ta", "quadrupole_coupling_size_MHz": 175, "highest_NQR_line_MHz": 37.6}, "Ta3": {"Vzz_1e21_V_per_m2": 8.7, "asymmetry": 0.0, "isotope": "181Ta", "quadrupole_coupling_size_MHz": 667, "highest_NQR_line_MHz": 143}, "Fe1": {"Vzz_1e21_V_per_m2": -5.97, "asymmetry": 0.0}, "Fe2": {"Vzz_1e21_V_per_m2": -8.21, "asymmetry": 0.0}, "Fe3": {"Vzz_1e21_V_per_m2": -4.85, "asymmetry": 0.22}, "Fe4": {"Vzz_1e21_V_per_m2": -6.44, "asymmetry": 0.58}, "Ga": {"Vzz_1e21_V_per_m2": -0.17, "asymmetry": 0.0, "Vzz_axis": "along c (towards a neighbouring Ta)", "isotope": "69Ga", "quadrupole_coupling_size_MHz": 0.698, "highest_NQR_line_MHz": 0.349}}}, "ground_state": {"method": "r²SCAN", "program": "dft", "energy_above_hull_meV_per_atom": 60, "magnetic_order": "ferrimagnetic"}, "notes_on_the_results": {"notes": ["By Löwdin's projections, Ga's p orbital along the axis of Vzz holds 0.95 electrons, and the two across it 0.95 each on average. These counts move charge from anions to cations, so they compare only between sites with like neighbours, and to about 0.03 electron. In our tests an imbalance of under 0.2 electron followed the gradient poorly.", "At Ta1, Ta2, Ta3, Fe1, Fe2, Fe3 and Fe4, a coarser mesh of k-points may change the gradient by up to a quarter, or by 0.04 × 10²¹ V/m² where it is small."]}, "run_times": {"this_property": ["r²SCAN single point with electric field gradients, 2 runs (12 atoms, spin-polarised): 54 s (700 k-points) and 92 s (1,352 k-points) on 16 vCPUs (AMD EPYC).", "r²SCAN single point (12 atoms, 800 k-points, spin-polarised): 76 s on 16 vCPUs (AMD EPYC).", "Together these used 59 vCPU-minutes."]}}